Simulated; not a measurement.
{"formula": "Ra2Fe(HP2O7)(P2O7)", "space_group": "P1", "property": "orbital make-up of the electronic states", "method": {"name": "r²SCAN+U (U = 2.5 eV on Fe), with Löwdin's projections of the states", "program": "our DFT code", "known_error": "In our tests on eleven compounds of Cr to Ni, VASP's U, which acts on other orbitals than our DFT code's, gave the d states 1 to 9 points more of the valence edge, in one made the lowest empty state another band's, and moved the d states' centre up by up to 0.4 eV and the anion's p down by up to 0.6 in the five where those were compared, while another choice of orbitals often changes a share by 10 to 60% of itself."}, "notes": ["Our DFT code projects the states on free atoms' orbitals, made orthogonal by Löwdin's method, and our own script averages over energy, so counts and shares are approximate.", "A shell's centre is the mean energy of the middle 80% of its filled states, over all its element's atoms, and its marks are the means around their 10% and 90% points. Its count includes its share of the bonds, so a formally empty shell has one too.", "Energies are from the valence-band top, and states are counted down to −12 eV. A shell may have gaps between its marks, so its centre is a mean and needn't be a level. Weight in a distant band can pull a mark far out, and the centre too.", "The U lowers the filled states of the shell that it acts on and raises the empty ones, so these figures depend on its size.", "The shares of the highest filled and the lowest empty state are means over any states that are degenerate with them. Those within 0.3 eV can differ, since a flatter band nearby can outweigh that state.", "The rest of the states lies in shells that aren't named, such as most elements' outer s, or in no orbital, as between the atoms. Most metals' empty p shells aren't projected on, so their neighbours' counts and shares take in part of that weight.", "The empty d shell of Ra is projected on for the shares, and not for the counts.", "The d shell of Ra is wide enough to take in part of the neighbours' states, so its weight in the filled states can be too high.", "The values leave out spin–orbit coupling.", "The remaining notes are on the crystal's structure and ground state.", "Nearly all the compounds of Ra from which the hull is built are copies of like elements' compounds, so a missing competing phase is likelier than usual.", "In our tests on oxides, the gap in r²SCAN with a U missed measured ones by 0.5 eV on average, and was about as often too wide as too narrow.", "r²SCAN+U can choose the wrong magnetic order, or give one to a crystal that really has none."], "caution": "Some of these results are doubtful; see the notes after them.", "values": {"filled_shells": {"Fe 3d": {"electrons_per_atom": 5.6, "centre_eV": -5.7, "lower_mark_eV": -7.6, "upper_mark_eV": -1.9}, "H 1s": {"electrons_per_atom": 0.4, "centre_eV": -8.24, "lower_mark_eV": -10.0, "upper_mark_eV": -4.3}, "P 3p": {"electrons_per_atom": 1.1, "centre_eV": -5.32, "lower_mark_eV": -9.4, "upper_mark_eV": -2.3}, "O 2p": {"electrons_per_atom": 5.1, "centre_eV": -2.83, "lower_mark_eV": -7.0, "upper_mark_eV": -0.6}}, "shares_within_0.3_eV_of_the_valence_band_top_percent": {"O 2p": 94, "Fe 3d": 3, "Ra 6d": 1, "the rest": 2}, "shares_within_0.3_eV_of_the_conduction_band_bottom_percent": {"Fe 3d": 91, "O 2p": 7, "P 3p": 1, "the rest": 1}, "shares_of_the_highest_filled_state_percent": {"O 2p": 92, "Fe 3d": 5, "Ra 6d": 1, "the rest": 2}, "shares_of_the_lowest_empty_state_percent": {"Fe 3d": 92, "O 2p": 6, "the rest": 1}}, "structure": {"cell": {"a": 4.885, "b": 7.776, "c": 8.738, "alpha": 108.3, "beta": 97.16, "gamma": 105.78}, "sites": [["Ra", "1a", 0, 0, 0], ["Ra", "1a", 0.3131, 0.9452, 0.4819], ["Fe", "1a", 0.1514, 0.468, 0.7342], ["H", "1a", 0.1849, 0.4903, 0.2272], ["P", "1a", 0.5346, 0.6346, 0.1083], ["P", "1a", 0.6055, 0.2876, 0.8768], ["P", "1a", 0.7025, 0.648, 0.5965], ["P", "1a", 0.7794, 0.2984, 0.3613], ["O", "1a", 0.3158, 0.6173, 0.2225], ["O", "1a", 0.383, 0.5991, 0.606], ["O", "1a", 0.4108, 0.6696, 0.9561], ["O", "1a", 0.4138, 0.3103, 0.7374], ["O", "1a", 0.4894, 0.143, 0.2716], ["O", "1a", 0.4959, 0.0868, 0.8773], ["O", "1a", 0.5688, 0.4261, 0.049], ["O", "1a", 0.7302, 0.506, 0.4256], ["O", "1a", 0.8118, 0.8484, 0.594], ["O", "1a", 0.818, 0.7887, 0.2054], ["O", "1a", 0.8953, 0.6286, 0.7381], ["O", "1a", 0.898, 0.2671, 0.5193], ["O", "1a", 0.9267, 0.3429, 0.8726], ["O", "1a", 0.9934, 0.3203, 0.2521]], "relaxed_in": "r²SCAN+U (U = 2.5 eV on Fe)", "starting_structure": "a guess, made by putting other elements into another crystal's structure, with its cell estimated from like compounds, by learned potentials and a fit to DFT's volumes"}, "ground_state": {"method": "r²SCAN+U", "program": "our DFT code", "energy_above_hull_meV_per_atom": 0, "magnetic_order": "antiferromagnetic"}, "notes_on_the_results": {"notes": ["What a shell has below the lowest energy that is counted, as in the 2s bands of N, O and F, is left out, so its count can be short. That limit may run through a band here, so the marks and centres of H 1s may depend on it.", "The remaining notes are on the crystal's structure and ground state.", "The crystal's relaxation moved far from the starting structure."]}, "run_times": {"this_property": ["Our DFT code, r²SCAN+U single point with density of states, 2 runs (44 atoms, 48 k-points, 392-point k-mesh for the density of states, spin-polarised): 15 to 21 min each on 16 vCPUs (Intel Xeon).", "Of these, the runs added for the analysis of the shells (methods run: r²SCAN+U) used 5.6 vCPU-hours.", "Of these, the runs added for the analysis of the band edges (methods run: r²SCAN+U) used 4.1 vCPU-hours.", "A calculation may also rest on runs that weren't added for it."]}}